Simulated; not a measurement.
{"formula": "Y2Ni4Ga3", "space_group": "Cmce", "property": "electric field gradients and quadrupole couplings", "method": {"name": "r²SCAN", "program": "our DFT code", "known_error": "In our tests on 74 crystals, 83 quadrupole couplings of various elements lay typically 10% from the measured ones, and within 25% four times in five, though small ones can be far off."}, "notes": ["The gradients are for atoms at rest. Vzz is the tensor's principal value of largest size. A coupling is the size of eQVzz/h, for the isotope's tabulated quadrupole moment Q (Stone, IAEA, INDC(NDS)-0833, 2021). A site's number counts its element's sites in the structure's order."], "caution": "Some of these results are doubtful; see the notes after them.", "structure": {"cell": {"a": 5.339, "b": 14.87, "c": 7.018}, "sites": [["Y", "8f", 0, 0.1063, 0.4146], ["Ni", "8e", 0.25, 0.4299, 0.25], ["Ni", "8f", 0, 0.1736, 0.0097], ["Ga", "4a", 0, 0, 0], ["Ga", "8e", 0.25, 0.2662, 0.25]], "relaxed_in": "r²SCAN", "starting_structure": "a calculated one from the Alexandria database"}, "values": {"sites": {"Y": {"Vzz_1e21_V_per_m2": 4.11, "asymmetry": 0.38}, "Ni1": {"Vzz_1e21_V_per_m2": 4.94, "asymmetry": 0.21, "isotope": "61Ni", "quadrupole_coupling_size_MHz": 19.4, "highest_NQR_line_MHz": 9.75}, "Ni2": {"Vzz_1e21_V_per_m2": -1.87, "asymmetry": 0.69, "isotope": "61Ni", "quadrupole_coupling_size_MHz": 7.31, "highest_NQR_line_MHz": 3.93}, "Ga1": {"Vzz_1e21_V_per_m2": 4.48, "asymmetry": 0.49, "Vzz_axis": "at 84° to its shortest bond (to Ni)", "isotope": "69Ga", "quadrupole_coupling_size_MHz": 18.5, "highest_NQR_line_MHz": 9.63}, "Ga2": {"Vzz_1e21_V_per_m2": 5.64, "asymmetry": 0.22, "Vzz_axis": "at 74° to its shortest bond (to Ni)", "isotope": "69Ga", "quadrupole_coupling_size_MHz": 23.3, "highest_NQR_line_MHz": 11.7}}}, "ground_state": {"method": "r²SCAN", "program": "our DFT code", "energy_above_hull_meV_per_atom": 50, "magnetic_order": "none"}, "notes_on_the_results": {"notes": ["By Löwdin's projections, Ga1's p orbital along the axis of Vzz holds 0.89 electrons, and the two across it 0.95 each on average; Ga2's p orbital along the axis of Vzz holds 0.74 electrons, and the two across it 0.89 each on average. These counts move charge from anions to cations, so they compare only between sites with like neighbours, and to about 0.03 electron. In our tests an imbalance of under 0.2 electron followed the gradient poorly.", "The gradient at Ni1 and Ni2 is less sure than the known error says. In our repeats of gradients over 0.3 × 10²¹ V/m² that passed our other checks, our DFT code's and VASP's sizes differed by over a quarter at 17 of 48 sites of Ni and 12 of 44 of Ir, against 4% of all others.", "At Y, Ni1 and Ni2, a coarser mesh of k-points may change the gradient by up to a quarter, or by 0.04 × 10²¹ V/m² where it is small."]}, "run_times": {"this_property": ["Our DFT code, r²SCAN single point with electric field gradients, 2 runs (18 atoms): 13 s (320 k-points) and 46 s (756 k-points) on 16 vCPUs.", "Our DFT code, r²SCAN single point (18 atoms, 320 k-points): 46 s on 16 vCPUs (Intel Xeon).", "Together these used 28 vCPU-minutes."]}}